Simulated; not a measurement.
{"formula": "NbC", "space_group": "Fm-3m", "property": "relaxed structure and ground state", "method": {"name": "r²SCAN", "program": "dft", "in_general": "The crystal is relaxed with density functional theory in a plane-wave PAW code, using r²SCAN, a meta-GGA functional, with spin. DFT starts from a learned potential's guess (PET-MAD or PET-OMat) where that lies near the starting structure, and from the starting structure too where the guess goes far. A few collinear magnetic orders are tried wherever a moment survives, and the relaxation keeps the starting symmetry unless such an order lowers it. All this is at 0 K, for perfectly ordered crystals, without zero-point energy, spin–orbit coupling, a Hubbard U or long-range dispersion forces."}, "structure": {"cell": {"a": 4.482}, "sites": [["Nb", "4a", 0, 0, 0], ["C", "4b", 0.5, 0.5, 0.5]], "relaxed_in": "r²SCAN", "starting_structure": "a measured one from the Crystallography Open Database", "before_relaxation": {"space_group": "Fm-3m", "cell": {"a": 4.469}, "sites": [["Nb", "4a", 0, 0, 0], ["C", "4b", 0.5, 0.5, 0.5]]}}, "values": {"volume_Å3_per_atom": 11.25, "density_g_per_cm3": 7.74, "formation_energy_eV_per_atom": -0.636, "cohesive_energy_eV_per_atom": 7.66, "band_gap_eV": 0.0, "magnetic_order": "none"}, "measured": ["Measured at an unlisted temperature: a = 4.469 Å (Wyckoff, Crystal Structures, volume 1, 1963; COD 9008682). The relaxed volume is 0.9% larger."], "notes_on_the_results": {"notes": ["Relaxed NbC: space group Fm-3m, 2 atoms in the primitive cell, 11.25 Å³ per atom, 7.74 g/cm³", "Neighbours: Nb has 6 C at 2.24 Å and 12 Nb at 3.17 Å [NbC₆ octahedron]. C has 6 Nb at 2.24 Å.", "Formation energy: −0.636 eV per atom, from bcc Nb (space group Im-3m) and graphite (space group P6_3/mmc).", "Cohesive energy: 7.66 eV per atom, from free atoms. The elements' own are Nb 6.43, C 7.61. The calculated values leave out spin–orbit coupling.", "Magnetism: no moments. No lower state came from starting with parallel spins.", "Band gap (r²SCAN): none, so it is a metal. The density of states at the Fermi level, averaged over about 0.1 eV, is 0.35 per eV per atom."]}, "run_times": {"this_calculation": ["r²SCAN single point, 4 runs (2 atoms): from 1 s (13×13×13 k-mesh, light settings) to 3 s (13×13×13 k-mesh, spin-polarised, light settings) on 4 vCPUs (Intel Xeon), summing to 8 s.", "r²SCAN relaxation, 2 runs (2 atoms): 4 s (21×21×21 k-mesh, 2 steps) and 12 s (16×16×16 k-mesh, 5 steps) on 4 vCPUs (Intel Xeon).", "r²SCAN single point with band energies (2 atoms, 12×12×12 k-mesh, bands at 298 k-points): 2 s on 4 vCPUs (AMD EPYC 9R45).", "Together these used 1.7 vCPU-minutes."]}}